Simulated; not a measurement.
{"formula": "C6H5Cl2N", "space_group": "P2_1/c", "property": "spin–orbit splittings at the band edges", "method": {"name": "r²SCAN with spin–orbit coupling", "program": "dft", "known_error": "In our tests on 11 semiconductors with no atom heavier than tellurium, r²SCAN's split-off energies were typically 5% under the measured ones (in Carrier and Wei, arXiv:cond-mat/0403409), while its gaps are usually too narrow, and its spin splittings have had only one test against measurement (Sakano et al., arXiv:1205.3005)."}, "notes": ["The bands, and so the gap, were made self-consistent with spin–orbit coupling, with no atom moved.", "The crystal has an inversion, which with time reversal keeps every level twofold, so no band's spins are split.", "Coordinates of k are in the reciprocal axes of the conventional cell.", "The remaining notes are on the crystal's structure and ground state.", "In a crystal of molecules, the gap in r²SCAN+rVV10 was typically 35 to 45% narrower than by G₀W₀ in our tests."], "structure": {"cell": {"a": 12.944, "b": 3.736, "c": 18.442, "beta": 134.95}, "sites": [["C", "4e", 0.1022, 0.1303, 0.1595], ["C", "4e", 0.1117, 0.0405, 0.2371], ["C", "4e", 0.2205, 0.2199, 0.6828], ["C", "4e", 0.2426, 0.1064, 0.3373], ["C", "4e", 0.3536, 0.154, 0.7841], ["C", "4e", 0.3621, 0.245, 0.8619], ["H", "4e", 0.002, 0.0826, 0.0802], ["H", "4e", 0.0202, 0.5796, 0.7195], ["H", "4e", 0.4631, 0.1998, 0.9411], ["H", "4e", 0.4516, 0.6356, 0.2523], ["H", "4e", 0.4467, 0.0798, 0.1221], ["N", "4e", 0.4729, 0.0214, 0.8066], ["Cl", "4e", 0.2043, 0.1038, 0.5839], ["Cl", "4e", 0.2573, -0.0015, 0.4363]], "relaxed_in": "r²SCAN+rVV10", "starting_structure": "a measured one from the Crystallography Open Database"}, "values": {"r²SCAN_gap_without_the_coupling_eV": 3.68, "r²SCAN_gap_with_the_coupling_eV": 3.68, "valence_top_at": "near k = (0, 0.22, 0)", "conduction_bottom_at": "near k = (0.5, 0.49, −1)", "valence_spin_splitting_meV": 0, "valence_spin_splitting_coefficient_α_eV_Å": 0, "conduction_spin_splitting_meV": 0, "conduction_spin_splitting_coefficient_α_eV_Å": 0}, "ground_state": {"method": "r²SCAN+rVV10", "program": "dft", "energy_above_hull_meV_per_atom": 274, "magnetic_order": "none"}, "notes_on_the_results": {"notes": ["Without the coupling, neither edge is a threefold level that lies clear of the other bands, so no split-off energy is given."]}, "run_times": {"this_property": ["r²SCAN single point, 2 runs (56 atoms): 6 s (20 k-points) and 8 s (56 k-points) on 16 vCPUs (AMD EPYC).", "r²SCAN single point with band energies, 3 runs (56 atoms, 20 k-points): from 10 s (bands at 15 k-points) to 22 s (bands at 39 k-points) on 16 vCPUs, summing to 49 s.", "r²SCAN+SOC single point with band energies (56 atoms, 20 k-points, with a search for the band edges over many further k-points): 35 s on 16 vCPUs (Intel Xeon).", "Together these used 26 vCPU-minutes."]}}